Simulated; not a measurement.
{"formula": "KPt4Ge4", "space_group": "I422", "property": "relaxed structure and formation energy", "method": {"name": "r²SCAN", "program": "our DFT code", "known_error": "On alloys and other crystals with few anions or none in our tests, it missed measured formation enthalpies by 0.05 eV per atom and volumes by 1.5% on average. Its competing phases and elements may have used any of our builds. Put on one zero, their energies agreed within 0.13 meV per atom in nine of ten, but about one magnetic run in fifty ended in another state."}, "notes": ["The values with spin–orbit coupling rest on a further run, with no atom moved. All the others leave it out. In our tests on six compounds, our DFT code and VASP differed by 0.01 eV per atom on average in the coupling's effect on the formation energy.", "The hull is built from a list of measured and predicted phases of these elements, in the same method. Most of those were relaxed by a learned potential and then loosely by DFT, which in a few left the potential's cell as it was.", "In our tests the cohesive energies of 22 transition metals missed by 0.4 eV per atom on average, and a compound carries its elements' errors in proportion.", "The states at the Fermi level are averaged over about 0.1 eV.", "The formation energy is relative to bcc K, fcc Pt and diamond Ge."], "structure": {"cell": {"a": 8.633, "c": 4.787}, "sites": [["K", "2a", 0, 0, 0], ["Pt", "8j", 0.1739, 0.6739, 0.25], ["Ge", "8j", 0.3816, 0.8816, 0.25]], "relaxed_in": "r²SCAN", "before_relaxation": {"source": "a calculated one, made by putting other elements into a structure from the Materials Project or the Crystallography Open Database and relaxing it with the learned potential PET-OMat", "space_group": "I4", "cell": {"a": 8.745, "c": 4.82}, "sites": [["K", "2a", 0, 0, 0], ["Pt", "8c", 0.1717, 0.3231, 0.6936], ["Ge", "8c", 0.1181, 0.6194, 0.6935]]}}, "values": {"formation_energy_eV_per_atom": -0.513, "energy_above_hull_meV_per_atom": 0, "cohesive_energy_eV_per_atom": 4.86, "band_gap_eV": 0.0, "states_at_fermi_level_per_eV_per_atom": 0.14, "unenhanced_sommerfeld_coefficient_mJ_per_K2_per_mol_of_atoms": 0.33, "density_g_per_cm3": 10.33, "volume_Å3_per_atom": 19.82, "magnetic_order": "none", "formation_energy_with_spin_orbit_eV_per_atom": -0.478, "band_gap_with_spin_orbit_eV": 0.0, "states_at_fermi_level_with_spin_orbit_per_eV_per_atom": 0.14, "dimensions_of_bonding": 3, "is_polar": false, "nearest_neighbours_Å": {"Pt–Ge": 2.49, "K–Pt": 3.41}, "neighbours": {"K": "8 Pt at 3.41 Å and 8 Ge at 3.65 Å", "Pt": "5 Ge (2 at 2.49, 1 at 2.54 and 2 at 2.57 Å), 2 Pt at 3.03 Å and 2 K at 3.41 Å", "Ge": "5 Pt (2 at 2.49, 1 at 2.54 and 2 at 2.57 Å), 5 Ge (1 at 2.89 and 4 at 3.15 Å) and 2 K at 3.65 Å"}, "lowest_mixture_of_other_formulas": [{"formula": "KPt2Ge2", "space_group": "C2/c", "share_of_atoms": 0.556, "formation_energy_eV_per_atom": -0.528, "structure_is_from": "Alexandria"}, {"formula": "PtGe", "space_group": "Pnma", "share_of_atoms": 0.444, "formation_energy_eV_per_atom": -0.471, "structure_is_from": "the Materials Project"}], "energy_above_that_mixture_meV_per_atom": -10}, "notes_on_the_results": {"notes": ["DFT reaches this structure both by itself and after a learned potential has taken the relaxation's first steps. No distortion of lower symmetry was looked for, except any that an order of spins or orbitals brings, so the crystal may be unstable against one.", "The crystal's relaxation began in space group I4 with 9 atoms in the primitive cell, and ended within 0.03 Å of the higher symmetry of space group I422.", "No other structure of this formula was found to lie lower.", "No lower state came from starting with parallel spins."]}, "run_times": {"relaxation_and_ground_state": ["The learned potential PET-MAD, first guess at the structure, which DFT may not use (9 atoms): 12 s on 4 vCPUs (AMD EPYC).", "Our DFT code, r²SCAN single point, 5 runs (9 atoms): from 8 s (160 k-points, light settings) to 41 s (160 k-points, spin-polarised, light settings) on 4 vCPUs, summing to 92 s.", "Our DFT code, r²SCAN relaxation, 4 runs (9 atoms): from 9 s (81 k-points, 5 steps) to 66 s (256 k-points, 6 steps) on 4 vCPUs, summing to 2.2 min.", "Our DFT code, r²SCAN single point with band energies (9 atoms, 256 k-points, bands at 193 k-points): 55 s on 4 vCPUs (Intel Xeon Platinum 8124M).", "Our DFT code, r²SCAN single point with density of states (9 atoms, 192 k-points, 1,536-point k-mesh for the density of states): 49 s on 4 vCPUs (Intel Xeon 6975P-C).", "Our DFT code, r²SCAN+SOC single point with density of states (9 atoms, 192 k-points, 1,536-point k-mesh for the density of states): 5 s on one H100 GPU.", "Together these used 23 vCPU-minutes and 5 s of an H100."]}}